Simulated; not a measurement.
{"formula": "Zr3Al2O", "space_group": "P4_132", "property": "surface energy and work function", "of": {"face": "(1 1 0)", "termination": "2 Zr, with 2 Al at 0.13 Å beneath it as cut"}, "method": {"name": "r²SCAN on a slab", "program": "dft", "known_error": "In our r²SCAN tests, work functions were 0.2 eV too low on average and up to 0.7 (37 faces of 16 crystals), and five elements' mean surface energies within 21% of measurement; compounds' are untested."}, "notes": ["The surface stress is rough: in our test on one face of a metal, it went from 0.8 to 1.9 N/m with the mesh and the thickness.", "The cut breaks 31.3 Zr–Al (3.02 to 3.15 Å), 10.4 Zr–Zr (3.11 Å), 5.2 Al–Al (2.72 Å) and 5.2 Zr–O (2.30 Å) bonds per nm², for the two new faces together.", "The slab is bare and stoichiometric. A learned potential (PET-OMat) chose its cut and starting positions, from which r²SCAN relaxed it. A reconstruction may have been missed, and no other thickness was tried."], "structure": {"cell": {"a": 7.368}, "sites": [["Zr", "12d", 0.125, 0.2055, 0.4555], ["Al", "8c", 0.0722, 0.0722, 0.0722], ["O", "4a", 0.375, 0.375, 0.375]], "relaxed_in": "r²SCAN", "starting_structure": "a calculated one from the Alexandria database", "slab": {"atoms": 48, "thickness_A": 10.4, "surface_cell": {"a": 7.37, "b": 10.42, "gamma": 90.0}}}, "values": {"surface_energy_J_per_m2": 1.86, "work_function_eV": 3.73, "tensile_surface_stress_averaged_over_directions_N_per_m": 1.7, "outer_atoms_move_out_from_slab_middle_A": {"Zr": -0.12}}, "ground_state": {"method": "r²SCAN", "program": "dft", "energy_above_hull_meV_per_atom": 4, "magnetic_order": "none"}, "notes_on_the_results": {"notes": ["Another cut of this face gives 2.07 J/m²."]}, "run_times": {"this_property": ["The learned potential PET-OMat, first guess at the structure, which DFT may not use (24 atoms): 7 s on 4 vCPUs (AMD EPYC).", "The learned potential PET-OMat, screening and relaxations of candidate slabs, 5 runs: from 48 s (at most 112 atoms, 1 face) to 3.4 min (at most 200 atoms, 3 faces) on 16 vCPUs (AMD EPYC), summing to 9.5 min.", "r²SCAN relaxation in a fixed cell, 5 runs (cell with vacuum): from 53 s (48 atoms, 25 k-points, 5 steps) to 89 s (48 atoms, 20 k-points, 7 steps) on 16 vCPUs (AMD EPYC), summing to 5.8 min.", "r²SCAN single point, 7 runs: from 29 s (24 atoms, 576 k-points) to 87 s (72 atoms, 36 k-points, cell with vacuum) on 16 vCPUs (AMD EPYC), summing to 7.0 min.", "r²SCAN single point (24 atoms, 576 k-points): 6.5 min on 4 vCPUs (Intel Xeon Platinum 8259CL).", "Together these used 6.4 vCPU-hours.", "These runs were for 5 cuts of its faces together."]}}